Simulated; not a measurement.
{"formula": "SrBi2B4O10", "space_group": "P-1", "property": "quasiparticle band gap", "method": {"name": "G₀W₀ from r²SCAN, without phonons or spin–orbit coupling, but for the values that name the coupling", "program": "dft", "known_error": "In our tests on nine simple compounds of Tl, Pb or Bi, G₀W₀ from r²SCAN was 0.3 eV too wide on average with spin–orbit coupling."}, "notes": ["For the gap with spin–orbit coupling, each band edge is moved as the coupling moves it in r²SCAN.", "Excitons absorb light below this gap: by some tens of meV in a covalent semiconductor, by up to several tenths of an eV in an oxide, and by 1 to 4 eV where molecular ions or separate groups, such as NO₂⁻ or VO₄³⁻, hold them.", "The DFT code gives the quasiparticle levels, and our own scripts extrapolate them in plane waves and k-points and interpolate them onto a denser mesh of k-points.", "Coordinates of k are in the reciprocal axes of the conventional cell."], "caution": "Some of these results are doubtful; see the notes after them.", "values": {"band_gap_eV": 5.79, "gap_type": "indirect, but nearly direct", "valence_top_at": "Γ", "conduction_bottom_at": "near k = (0.3, 0.31, −0.06)", "least_direct_gap_eV": 5.81, "least_direct_gap_at": "near k = (0.31, 0.32, −0.09)", "numerical_error_eV": 0.09, "quasiparticle_weight_at_valence_top": 0.79, "quasiparticle_weight_at_conduction_bottom": 0.83, "gap_between_the_same_states_in_r²SCAN_eV": 4.19, "gap_between_the_same_states_with_bare_exchange_eV": 11.9, "band_gap_with_spin_orbit_eV": 5.19, "conduction_bottom_with_spin_orbit_at": "zone-boundary point k = (0.5, 0, 0)", "least_direct_gap_with_spin_orbit_eV": 5.23}, "structure": {"cell": {"a": 6.814, "b": 6.896, "c": 9.823, "alpha": 96.16, "beta": 109.12, "gamma": 101.61}, "sites": [["Sr", "2i", 0.0344, 0.3488, 0.166], ["Bi", "2i", 0.2653, 0.8613, 0.3361], ["Bi", "2i", 0.3017, 0.4775, 0.5978], ["B", "2i", 0.1542, 0.8921, 0.6326], ["B", "2i", 0.2005, 0.1998, 0.8248], ["B", "2i", 0.3975, 0.7042, 0.073], ["B", "2i", 0.4136, 0.2498, 0.0956], ["O", "2i", 0.0595, 0.317, 0.7493], ["O", "2i", 0.0824, 0.6842, 0.6056], ["O", "2i", 0.1149, 0.985, 0.7516], ["O", "2i", 0.211, 0.6681, 0.0947], ["O", "2i", 0.2202, 0.2085, 0.982], ["O", "2i", 0.2513, 0.9941, 0.5517], ["O", "2i", 0.3553, 0.6073, 0.4142], ["O", "2i", 0.3964, 0.7269, 0.933], ["O", "2i", 0.4125, 0.2799, 0.8176], ["O", "2i", 0.4226, 0.2774, 0.2363]], "relaxed_in": "r²SCAN", "starting_structure": "a calculated one from the Materials Project"}, "ground_state": {"method": "r²SCAN", "program": "dft", "energy_above_hull_meV_per_atom": 0, "band_gap_eV": 4.19, "band_gap_with_spin_orbit_eV": 3.59, "magnetic_order": "none"}, "notes_on_the_results": {"notes": ["Other k-points, in another valley or along a flat band, lie so near an edge in energy that whether the gap is direct is too close to tell. Taken at face value, the valence band is 0.02 eV lower at a point near k = (0.31, 0.33, −0.12) than at Γ, and the conduction band is 0.04 eV higher at a point near k = (−0.17, 0.33, 0.17) than at a point near k = (0.3, 0.31, −0.06).", "In r²SCAN the valence-band top is at a point near k = (0.31, 0.32, −0.09), where G₀W₀'s band is too near its own top to tell which is higher.", "On 18 k-points, with the screening and the empty bands cut off at 100 eV, G₀W₀'s gap is an unconverged 5.37 eV. Extrapolating the mesh, from 8 and 18 points, changes that by −0.02 eV. Extrapolating the basis, by runs with harder PAW files and cutoffs of up to 260 eV on a coarser mesh, and by a remainder that is fitted to higher cutoffs in small cells, changes it by +0.44 eV. An edge lies between the mesh's points, where the correction is interpolated. The numerical error is about ±0.09 eV, mostly from the basis."]}, "run_times": {"this_property": ["G₀W₀@r²SCAN quasiparticle energies with their ground state, 2 runs (34 atoms): 33 s (2×2×2 k-mesh, 1,065 bands, 100 eV screening cutoff) and 40 s (2 k-points, 2,148 bands, 165 eV screening cutoff) on 16 vCPUs (AMD EPYC).", "G₀W₀@r²SCAN quasiparticle energies with their ground state, 2 runs (34 atoms): 26 s (18 k-points, 1,065 bands, 100 eV screening cutoff) and 93 s (2 k-points, 4,123 bands, 260 eV screening cutoff) on 60 vCPUs.", "G₀W₀@r²SCAN quasiparticle energies with their ground state, 2 runs (34 atoms, 2 k-points): 33 s (1,065 bands, 100 eV screening cutoff) and 62 s (1,153 bands, 105 eV screening cutoff) on 4 vCPUs (AMD EPYC).", "r²SCAN single point with band energies, 2 runs (34 atoms, 24 k-points): 9 s (bands at 8 k-points) and 9 s (bands at 2 k-points) on 16 vCPUs (AMD EPYC).", "r²SCAN+SOC single point with band energies (34 atoms, 24 k-points, with a search for the band edges over many further k-points): 19 s on 16 vCPUs (AMD EPYC).", "Together these used 2.6 vCPU-hours."]}}